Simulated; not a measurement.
{"formula": "CuAl2", "space_group": "I4/mcm", "property": "phonon-limited electrical resistivity", "method": {"name": "Harmonic phonons and their coupling to the electrons by linear response in r²SCAN, without spin–orbit coupling, and then the Boltzmann equation, whose result our own script scales to the converged plasma energy", "program": "dft", "known_error": "In our tests it gave 0.35 to 1.6 times the measured resistivities of 37 compounds, and typically 0.85 times."}, "notes": ["The mesh of phonons stands for a supercell 14 Å wide. The electrons' smearing of 0.4 eV, with which the phonons were calculated, can hide a weak charge-density wave.", "The resistivity that is given without an axis is the inverse of the conductivity's mean over directions, the mean free path is a mean too, and the plasma energy a root mean square.", "In our tests on 20 superconductors, λ in r²SCAN was typically 1.5 times the value inferred from experiment.", "The remaining notes are on the crystal's structure and ground state.", "A real form can lie above another if it is made at high pressure or temperature. DFT can also misrank two forms, as r²SCAN puts rutile above anatase, and hcp Co above bcc."], "caution": "Some of these results are doubtful; see the notes after them.", "structure": {"cell": {"a": 5.997, "c": 4.805}, "sites": [["Cu", "4a", 0, 0, 0.25], ["Al", "8h", 0.1593, 0.6593, 0]], "relaxed_in": "r²SCAN", "starting_structure": "a measured one from the Crystallography Open Database"}, "values": {"resistivity_300K_microohm_cm": 5.6, "resistivity_by_axis_300K_microohm_cm": {"a": 5.7, "c": 5.4}, "resistivity_rise_300K_percent_per_K": 0.38, "resistivity_77K_microohm_cm": 0.68, "resistivity_of_8nm_wire_along_best_of_three_axes_300K_microohm_cm": 14, "current_weighted_mean_free_path_300K_nm": 16, "drude_lifetime_300K_fs": 12, "electronic_thermal_conductivity_by_wiedemann_franz_300K_W_per_m_K": 130, "plasma_energy_eV": 8.7, "root_mean_square_fermi_speed_1e6_m_per_s": 1.16, "states_of_both_spins_at_fermi_level_per_eV_per_atom": 0.31, "electron_phonon_coupling_lambda": 0.41, "transport_electron_phonon_coupling": 0.39, "phonon_energy_below_which_half_of_the_transport_coupling_lies_meV": 22}, "measured": ["Measured: resistivity 8 μΩ cm (body-centered tetragonal).", "Measured: resistivity 6.5 μΩ cm (295 K).", "Measured: resistivity 7 μΩ cm (θ, body-centred tetragonal, 293 K)."], "ground_state": {"method": "r²SCAN", "program": "dft", "energy_above_hull_meV_per_atom": 52, "magnetic_order": "none"}, "notes_on_the_results": {"notes": ["In μΩ cm, the resistivity is 1207 times the transport coupling, λ_tr, over the square of the plasma energy in eV, times 0.93 for how fully 300 K excites the phonons, and times 0.98 for the rest: the current favours the states that scatter least, and the bands change within kT of the Fermi level. The rise with temperature and the value at 77 K are by Ziman's formula, which at 77 K lay 10 to 80% above the full Boltzmann equation in our tests.", "The wire is a square one along c, the best of three directions at right angles, whose walls scatter every electron diffusely.", "The mean free path isn't scaled to the converged plasma energy, and its convergence with the mesh for the Fermi surface wasn't checked. With an eighth of the points on the mesh for the Fermi surface, the resistivity comes out within 1%, and the wire's differs by 5%. The full mesh's density of states is within 3% of the converged one. The phonons' own mesh wasn't refined. The phonons were calculated directly at none of the wavevectors that would double the primitive cell, so an instability there could be missed.", "The remaining notes are on the crystal's structure and ground state.", "The crystal lies 52 meV per atom above another structure of this formula, one from the Materials Project in space group Fm-3m."]}, "run_times": {"this_property": ["r²SCAN single point, 2 runs (6 atoms): 3 s (96 k-points) and 6 s (11×11×11 k-mesh) on 4 vCPUs (Intel Xeon).", "r²SCAN relaxation (6 atoms, 8×8×8 k-mesh, 5 steps): 12 s on 4 vCPUs (AMD EPYC).", "r²SCAN relaxation (6 atoms, 11×11×11 k-mesh, 5 steps): 12 s on 16 vCPUs (AMD EPYC).", "r²SCAN DFPT electron–phonon coupling with its ground state, Boltzmann resistivity and Eliashberg equations (6 atoms, 6×6×6 k-mesh, 3×3×3 q-mesh, 18×18×18 fine k- and q-mesh): 25 min on 16 vCPUs (AMD EPYC).", "Together these used 6.7 vCPU-hours."]}}